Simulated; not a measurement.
{"formula": "PbCdIn2Cl6", "space_group": "P4mm", "property": "refractive index and optical absorption", "method": {"name": "r²SCAN with spin–orbit coupling, by independent particles, with the shift that would give HSE06's gap without the coupling, and without excitons, local fields or phonons", "program": "dft", "known_error": "In our tests it missed 15 measured gaps of compounds of Tl, Pb or Bi by 0.4 eV on average, mostly too low, and eight refractive indices were 4% too high."}, "notes": ["Each transition is smeared by 0.1 eV, which limits how well an onset is placed.", "In our tests on five halides of Tl or Pb, HSE06's gap with the coupling was 0.4 to 1.0 eV narrower than the measured one.", "The remaining notes are on the crystal's structure and ground state.", "Without spin–orbit coupling, the gap in r²SCAN+rVV10 of a halide of Tl or Pb is typically about 10% too narrow.", "With spin–orbit coupling a gap in r²SCAN+rVV10 is usually too narrow, so it needn't be nearer the real one than the gap without."], "structure": {"cell": {"a": 7.413, "c": 5.686}, "sites": [["Pb", "1a", 0, 0, 0], ["Cd", "1b", 0.5, 0.5, 0.005], ["In", "2c", 0.5, 0, 0.5717], ["Cl", "1a", 0, 0, 0.4882], ["Cl", "1b", 0.5, 0.5, 0.4371], ["Cl", "4d", 0.2623, 0.2623, 0.8876]], "relaxed_in": "r²SCAN+rVV10", "starting_structure": "a calculated one from the Alexandria database"}, "values": {"refractive_index_at_long_wavelengths": 2.01, "electronic_permittivity": 4.03, "refractive_index_at_589_nm": 2.1, "refractive_index_at_589_nm_by_polarisation": {"across c": 2.08, "along c": 2.13}, "birefringence_at_long_wavelengths": 0.026, "birefringence_at_589_nm": 0.052, "abbe_number": 14, "onset_of_direct_absorption_at_1_per_μm_eV": 3.5, "onset_above_band_gap_eV": 0.31, "onset_of_direct_absorption_at_10_per_μm_eV": 3.56, "direct_absorption_at_589_nm_per_μm": 0, "efficiency_of_an_ideal_solar_cell_0.5_μm_thick_by_direct_absorption_percent": 1.1}, "ground_state": {"method": "r²SCAN+rVV10", "program": "dft", "energy_above_hull_meV_per_atom": 93, "magnetic_order": "none"}, "notes_on_the_results": {"notes": ["Every transition is moved up by 0.53 eV, which without the coupling would make the least direct gap 4.04 eV, as in HSE06. The coupling narrows r²SCAN's least direct gap by 0.54 eV, to 2.97 eV, which the shift makes 3.50 eV. It narrows r²SCAN's band gap by 0.49 eV, and the same change turns the 3.68 eV in HSE06 into 3.19 eV.", "All polarisations reach 1 per μm together, at 3.50 eV.", "Up to 11 eV, the mean ε₂, smoothed by 0.1 eV, has peaks of 1.5 at 3.7 eV and 7.3 at 6.0 eV.", "Sunlight (AM1.5G) offers 1.1 mA/cm² above the band gap of 3.19 eV, of which a film 500 nm thick on a mirror, with no reflection at its front, absorbs 0.4 by direct transitions. With only the radiative loss of a perfect absorber with that gap, a film's efficiency would be 1.1%. With so indirect a gap a real film also absorbs with a phonon's help, as silicon does, and could be far more efficient.", "Without the coupling, by the same functional and shift, absorption would reach 1 per μm at 4.09 eV, which is 0.41 eV above its band gap of 3.68 eV; the spread between polarisations would be 0.09 eV; the index at 589 nm would be 2.06; the Abbe number would be 17.5; a film's efficiency would be 0.0%."]}, "run_times": {"this_property": ["r²SCAN single point, 2 runs (10 atoms): 9 s (36 k-points) and 24 s (175 k-points) on 4 vCPUs (Intel Xeon).", "r²SCAN single point with band energies, 3 runs (10 atoms, 36 k-points): from 13 s (bands at 20 k-points) to 25 s (bands at 40 k-points) on 4 vCPUs (Intel Xeon), summing to 61 s.", "HSE06 single point (10 atoms, 16 k-points): 16 s on 16 vCPUs (Intel Xeon).", "r²SCAN+SOC single point with band energies (10 atoms, 36 k-points, with a search for the band edges over many further k-points): 15 s on 16 vCPUs (Intel Xeon).", "r²SCAN+SOC single point with independent-particle optics (10 atoms, 64 k-points, 4,096-point k-mesh for the optics, 212 bands): 10 min on 16 vCPUs (Intel Xeon).", "r²SCAN single point with independent-particle optics (10 atoms, 64 k-points, 4,096-point k-mesh for the optics, 106 bands): 2.7 min on 16 vCPUs (Intel Xeon).", "r²SCAN single point with independent-particle optics (10 atoms, 48 k-points, 12-point k-mesh for the optics, 106 bands, k·p interpolation between the k-points): 58 s on 4 vCPUs (Intel Xeon).", "Together these used 3.8 vCPU-hours."]}}